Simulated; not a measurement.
{"formula": "BaPd(PO4)2", "space_group": "R-3", "property": "lattice thermal conductivity", "of": {"temperature_K": 600}, "method": {"name": "the phonons' Boltzmann equation with three-phonon, four-phonon and isotope scattering, and wave-like tunnelling between branches, on forces from r²SCAN", "program": "The DFT code, phono3py 4.13 and FourPhonon 1.3, with our own scripts for the force constants", "known_error": "In our test of r²SCAN near 300 K on 7 crystals with such strongly damped phonons, it was typically a factor of 1.4 from the measured value, and mostly too low."}, "notes": ["The crystal is taken as perfectly ordered, and any mixing of its elements on one kind of site, as in a solid solution, would usually lower the conductivity, and greatly if their masses differ widely.", "The conductivity is a mean over directions, for the perfect lattice as it is at 0 K, whether or not that survives to this temperature.", "The force constants were fitted to the forces in 118 randomly displaced supercells, with Born charges found by perturbation theory with r²SCAN.", "The strongest bonds set the cubic forces' share, which says little of a loosely held atom.", "The carriers' medians are weighted by the heat that each mode carries, and that of the free path needn't be the product of the other two. These medians follow whichever modes still carry the heat, so more scattering can raise them.", "Branches are counted from the lowest at each wavevector.", "The phonons' mesh has 729 wavevectors, and a listed mode's share of the heat is that of all its equivalent wavevectors together. The modes nearest Γ also stand for the longer waves that the mesh misses, so their shares, and those of the lowest frequencies, depend on the mesh.", "Tunnelling between branches is in the conductivity, and is left out of the shares of the heat and of the medians.", "An element's sites are numbered in the order in which the structure lists them.", "Wavevectors q are in the reciprocal axes of the conventional cell.", "The remaining notes are on the crystal's structure and ground state.", "In our tests on compounds of Rh, Ir, Pd, Pt or Au with oxygen or a halogen, the gap in r²SCAN was typically 30 to 50% narrower than HSE06's, which may itself be too wide."], "caution": "Some of these results are doubtful; see the notes after them.", "structure": {"cell": {"a": 4.775, "c": 23.017}, "sites": [["Ba", "3a", 0, 0, 0], ["Pd", "3b", 0, 0, 0.5], ["P", "6c", 0, 0, 0.2383], ["O", "6c", 0, 0, 0.3044], ["O", "18f", 0.0143, 0.3653, 0.8853]], "relaxed_in": "r²SCAN", "starting_structure": "a calculated one from the Alexandria database"}, "values": {"conductivity_W_per_m_K": 2.5, "conductivity_by_axis_W_per_m_K": {"a": 3.0, "b": 3.0, "c": 1.6}, "isotopically_pure_conductivity_W_per_m_K": 2.5, "conductivity_in_100_nm_grains_W_per_m_K": 2.1, "conductivity_by_axis_within_one_100_nm_grain_W_per_m_K": {"a": 2.6, "b": 2.6, "c": 1.3}, "frequency_below_which_heat_is_carried_in_100_nm_grains_cm-1": {"50%": 71, "90%": 305}, "percent_of_heat_by_the_lowest_three_branches_in_100_nm_grains": 60, "lattice_thermal_diffusivity_mm2_per_s": 0.89, "isochoric_heat_capacity_MJ_per_m3_K": 2.86, "heat_carriers": {"median_free_path_nm": 13, "median_speed_km_per_s": 2.7, "median_lifetime_ps": 3.7, "percent_of_heat_capacity_that_carries_half_the_heat": 0.79}, "frequency_below_which_heat_is_carried_cm-1": {"50%": 59, "90%": 269}, "percent_of_heat_by_frequency_cm-1": {"0 to 100": 71, "100 to 200": 14, "200 to 300": 6, "300 to 400": 2, "400 to 500": 1, "500 to 600": 1, "over 600": 4}, "percent_of_heat_by_branch": {"1": 21, "2": 23, "3": 24, "4": 5, "5": 5, "6": 6, "7 to 36": 18}, "modes_that_carry_the_most_heat": [{"branch": 3, "at": "q = (1/9, 0, 0)", "equivalent_wavevectors": 6, "frequency_cm-1": 53, "speed_km_per_s": 5.7, "lifetime_ps": 7.1, "percent_of_heat": 5.3}, {"branch": 2, "at": "q = (1/9, 0, 1/3)", "equivalent_wavevectors": 6, "frequency_cm-1": 29, "speed_km_per_s": 3.0, "lifetime_ps": 30, "percent_of_heat": 5.0}, {"branch": 3, "at": "q = (0, 1/9, 1/3)", "equivalent_wavevectors": 6, "frequency_cm-1": 52, "speed_km_per_s": 4.8, "lifetime_ps": 12, "percent_of_heat": 4.9}, {"branch": 2, "at": "q = (1/9, 0, 0)", "equivalent_wavevectors": 6, "frequency_cm-1": 32, "speed_km_per_s": 4.0, "lifetime_ps": 11, "percent_of_heat": 4.0}, {"branch": 1, "at": "q = (1/9, 0, 1/3)", "equivalent_wavevectors": 6, "frequency_cm-1": 25, "speed_km_per_s": 2.6, "lifetime_ps": 27, "percent_of_heat": 3.5}, {"branch": 1, "at": "q = (1/9, 0, 0)", "equivalent_wavevectors": 6, "frequency_cm-1": 29, "speed_km_per_s": 3.6, "lifetime_ps": 10, "percent_of_heat": 3.0}, {"branch": 3, "at": "q = (0, 0, 1/3)", "equivalent_wavevectors": 2, "frequency_cm-1": 19, "speed_km_per_s": 3.9, "lifetime_ps": 42, "percent_of_heat": 2.3}, {"branch": 3, "at": "q = (1/9, 0, 1/3)", "equivalent_wavevectors": 6, "frequency_cm-1": 63, "speed_km_per_s": 5.6, "lifetime_ps": 3.7, "percent_of_heat": 2.2}], "heat_capacity_weighted_anharmonic_linewidth_percent_of_frequency": 4.2, "cubic_forces_at_classical_thermal_displacements_percent_of_harmonic": 20, "four_phonon_percent_of_heat_carrying_phonons_scattering": 15, "tunnelling_percent_of_conductivity": 18}, "ground_state": {"method": "r²SCAN", "program": "dft", "energy_above_hull_meV_per_atom": 2, "magnetic_order": "none"}, "notes_on_the_results": {"notes": ["The conductivity would be 17% higher without four-phonon scattering, and 1% lower in the relaxation-time approximation.", "Our own correction for the longest sound waves, which phono3py's mesh samples poorly, gives 11% of the conductivity.", "The grains' walls are taken to scatter every phonon. The conductivity in grains includes 0.45 W/(m K) of tunnelling, which was calculated again with the walls' scattering added to the modes' widths. The values by axis within one grain include tunnelling.", "Tunnelling isn't calculated again for the mean values without four-phonon scattering and with one isotope of each element, but is held at 0.45 W/(m K).", "By the fitted force constants, the lowest optical mode at Γ is 89 cm⁻¹, moving the atoms mostly along c, with 68% of its kinetic energy on Ba, 16% on O (13% on O2) and 10% on Pd; and the lowest mode of the waves that double the cell, at q = (0, 1/2, 1), is 50 cm⁻¹, moving the atoms mostly along c, with 81% of its kinetic energy on Ba and 10% on O. A mode can be low because its atoms are heavy, so these shares needn't show which atom is held most loosely.", "At 600 K its phonons are strongly damped. Heat then also shifts their frequencies, which is left out, and can change the value by a third or more.", "A separate calculation of its harmonic spectrum, by frozen waves, found no imaginary mode at its own wavevectors."]}, "run_times": {"this_property": ["Drawing of randomly displaced supercells: 1 s on 4 vCPUs (Intel Xeon).", "r²SCAN single point, 54 runs: from 5 s to 23 s (both of those: 60 atoms, 6 k-points) on 16 vCPUs, summing to 8.5 min.", "r²SCAN single point, 68 runs: from 8 s (36 atoms, 6 k-points) to 19 s (48 atoms, 2×2×2 k-mesh) on 4 vCPUs (AMD EPYC), summing to 15 min.", "r²SCAN DFPT permittivity and Born charges with their ground state (12 atoms, 108 k-points, further k-points of its own for the field's response): 21 s on 16 vCPUs (AMD EPYC).", "phono3py and FourPhonon, phonon Boltzmann transport with three-phonon scattering and randomly sampled four-phonon processes, after a fit of force constants to given forces (12 atoms, 729 three-phonon q-points): 5.4 min on 16 vCPUs (AMD EPYC).", "Together these used 4.8 vCPU-hours."]}}